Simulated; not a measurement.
{"property": "XPS core-level shifts at a defect", "host": "wurtzite GaN", "formula": "GaN", "space_group": "P6_3mc", "defect": "F on a site of N next to In on a site of Ga", "symbol": "F_N–In_Ga(+2)", "charge": 2, "series": ["Core-level shifts of F in wurtzite GaN", "Core-level shifts of In in wurtzite GaN", "Core-level shifts of the host's atoms around a guest on a site of N next to In on a site of Ga in wurtzite GaN"], "method": "Every value is calculated by DFT, and not measured, in the plane-wave PAW program VASP 6.6.1. The cell has 156 sites, on a lattice from r²SCAN in our DFT code, with one mean-value k-point, a cutoff of 410 eV, a finer grid for the density than usual and the PAW files F, Ga_d_GW, In_d and N. The start is the lowest state of this charge in an earlier search of many sites, shapes and spins, in r²SCAN and HSE06. Its relaxation is in the meta-GGA r²SCAN, as a closed shell. That state's bonds, charges and core levels are used to choose at most three atoms, within 5.5 Å of the defect. On that structure, r²SCAN, the screened hybrid HSE06 and the GGA PBEsol give each one's binding energy as the difference of two total energies (ΔSCF), without and with a whole core hole. Its electron leaves the cell, the valence electrons relax, and the atoms and the other core electrons are held. The hole has no spin, and there is no spin–orbit coupling. Such an energy holds a constant of the PAW file, so only its shift is given, from a reference in the same supercell. Our own code aligns each cell with the perfect one by its far atoms' core levels, and takes out the potential of a charged defect's images, as Kumagai and Oba's point charges (Phys. Rev. B 89, 195205) in the crystal's calculated static permittivity. Bader charges are from critic2, with the smooth valence density summed in the whole density's basins, so they can differ from all-electron ones. The warm-ups start from neutral atoms' density, which in a charged cell draws a harmless warning from VASP's mixer (BRMIX).", "definitions": "A positive shift is to a higher binding energy. It's that between two peaks of one sample, with one Fermi level, in the limit of few defects. A defect that moves the Fermi level also moves all the peaks together, which isn't counted. A charged defect's own potential is counted, with no screening by free carriers or by a nearby defect of the other sign. The initial-state part is from the Kohn–Sham core level in the ground state, and the screening part is the rest, which is negative where the electrons screen the hole better than at the reference. The final state is the one that an SCF with a closed shell reached, and there are no satellites, widths or intensities. Few atoms lie beside a dilute defect, so a shift doesn't show that its peak could be seen. A small v is a vacancy.", "lab_check": "This method missed its lab check, whose mark was a mean miss of 25%. On 36 shifts of a host's atom with one or two known bonds changed, r²SCAN's mean miss was 0.63 eV, or 56% of the measured shifts' mean size (59% in HSE06 and 52% in PBEsol). Of the 34 that were measured at 0.3 eV or more, it gave 33 the right sign and 1 almost no shift, but it gave the smaller shift of Si–H in silicon the wrong sign. All are lines of O, C, Si, Ge or As, so no metal's line was checked, and none was measured at a lone defect in a bulk crystal. They are of the same bond at a surface, at an interface or in a film, where its strain, screening and charge differ. Our shift was too large in 13 of the 14 where our defect was charged (mostly O–H), and too small in 15 of the 22 where it was neutral. On 6 shifts between two forms of a guest, mostly in heavily doped or implanted samples, r²SCAN's mean miss was 2.55 eV (89%), with every sign right. Most of that miss is from two shifts in SiO₂ between forms of opposite charge, which it made about 2.5 times too large.", "known_error": "In our tests in r²SCAN, a cell about twice as large moved 35 shifts at 16 charged defects by a mean 0.02 eV (1.5% of their mean size) and at most 0.08, and 12 shifts at 6 neutral ones by a mean 0.04 eV (6%) and at most 0.15, at a deep defect in silicon. A cutoff of 600 eV with harder PAW files for the light elements moved 20 shifts by a mean 0.01 eV (0.7%). Like atoms' core levels in the perfect cells differ by up to 0.04 eV, and mostly by under 0.01, so a shift of under 0.1 eV means little. Searching 61 defects again, with three times the random moves, found a lower state at 7 of their 183 stable charges (4%).", "lines": [{"line": "F 1s", "atom": "F1", "which": "the defect's own F", "neighbours_in_r²SCAN": "3 Ga at 2.17 to 2.26 Å and 1 In at 2.27 Å", "Bader_charge_in_r²SCAN_e": -0.82, "against": "the line of F_N(+2) in the same crystal", "shift_eV": {"r²SCAN": 0.15, "HSE06": 0.15, "PBEsol": 0.13}, "agreement_between_methods": "The three methods agree on the sign. They span 0.02 eV, or 14% of their mean size.", "parts_in_r²SCAN_eV": {"initial_state": 0.12, "screening": 0.03}, "alignment_and_images_included_in_r²SCAN_eV": 0.06, "reference_sites_in_r²SCAN": [{"neighbours": "4 Ga at 2.19 to 2.28 Å", "Bader_charge_e": -0.83}]}, {"line": "In 3d", "atom": "In2", "which": "the defect's own In", "neighbours_in_r²SCAN": "3 N at 2.06 to 2.07 Å and 1 F at 2.27 Å", "Bader_charge_in_r²SCAN_e": 1.57, "against": "the line of In_Ga(0) in the same crystal", "shift_eV": {"r²SCAN": 1.56, "HSE06": 1.6, "PBEsol": 1.46}, "agreement_between_methods": "The three methods agree on the sign. They span 0.14 eV, or 9% of their mean size.", "parts_in_r²SCAN_eV": {"initial_state": 1.5, "screening": 0.06}, "alignment_and_images_included_in_r²SCAN_eV": 0.65, "reference_sites_in_r²SCAN": [{"neighbours": "4 N at 2.10 to 2.11 Å", "Bader_charge_e": 1.55}]}, {"line": "N 1s", "atom": "N5", "which": "the N whose bonds the defect changes most, or one of several such, which is on or near a site of its own, 2.1 Å from the nearest part of the defect", "neighbours_in_r²SCAN": "3 Ga at 1.92 to 1.96 Å and 1 In at 2.07 Å", "Bader_charge_in_r²SCAN_e": -1.58, "against": "the line of N in the perfect crystal", "shift_eV": {"r²SCAN": 0.74, "HSE06": 0.77, "PBEsol": 0.73}, "agreement_between_methods": "The three methods agree on the sign. They span 0.04 eV, or 5% of their mean size.", "parts_in_r²SCAN_eV": {"initial_state": 0.83, "screening": -0.09}, "alignment_and_images_included_in_r²SCAN_eV": 0.7, "reference_sites_in_r²SCAN": [{"neighbours": "4 Ga at 1.95 Å", "Bader_charge_e": -1.61}]}], "structure_in_r²SCAN": {"shape": "One F lies on a 4-fold site of N, with 3 Ga at 2.17 to 2.26 Å and 1 In at 2.27 Å. One In lies on a 4-fold site of Ga, with 3 N at 2.06 to 2.07 Å and 1 F at 2.27 Å. Those two atoms are 2.27 Å apart.", "largest_force_eV_per_Å": 0.02, "triplet_above_the_closed_shell_at_this_structure_and_k_point_eV": 2.89, "nearest_and_most_shifted_atoms": {"columns": "atom, x, y and z (Å from the defect's middle), Bader charge (e), and initial-state shift (eV; F 1s, Ga 2p, In 3d and N 1s) from its own site in the perfect crystal, or for one of the defect's own atoms from its reference", "rows": ["F1 0.001 1.079 -0.356 -0.82 +0.12", "In2 -0.001 -1.079 0.356 +1.57 +1.50", "N3 -1.741 -1.894 -0.387 -1.57 +0.78", "N4 1.740 -1.896 -0.383 -1.58 +0.78", "N5 -0.002 -0.897 2.420 -1.58 +0.83", "Ga6 -1.821 1.988 0.406 +1.62 +1.56", "Ga7 1.825 1.984 0.410 +1.62 +1.56", "Ga8 0.004 0.932 -2.609 +1.61 +1.54", "N9 1.595 3.698 -0.325 -1.60 +0.90", "N10 -1.594 3.705 -0.326 -1.60 +0.92", "Ga11 -1.632 -3.720 0.315 +1.61 +0.62", "Ga12 1.634 -3.723 0.318 +1.61 +0.61", "N13 -1.607 1.855 -2.917 -1.60 +0.93", "N14 1.614 1.853 -2.919 -1.60 +0.93", "Ga15 1.620 -1.842 2.962 +1.62 +0.61", "Ga16 -1.627 -1.841 2.960 +1.62 +0.61", "N17 -1.591 1.846 2.279 -1.60 +0.98", "N18 1.595 1.844 2.282 -1.60 +0.98", "N19 -3.188 0.915 -0.328 -1.60 +0.98", "N20 3.193 0.913 -0.326 -1.60 +0.98", "N21 0.002 -0.937 -2.885 -1.61 +1.05"]}, "references": {"F_N(+2)": "One F lies on a 4-fold site of N, with 4 Ga at 2.19 to 2.28 Å.", "In_Ga(0)": "One In lies on a 4-fold site of Ga, with 4 N at 2.10 to 2.11 Å."}, "primitive_cell_Å": ["3.1839 0.0000 0.0000", "-1.5920 2.7574 0.0000", "0.0000 0.0000 5.1846"], "supercell_matrix": [[3, -1, 1], [-2, -3, 2], [1, -2, -2]], "nearest_image_Å": 12.6}, "run_times": ["r²SCAN relaxation in VASP, with core levels and a triplet's single point, 3 runs (156 atoms): 978 to 1,463 s each on 16 vCPUs (AMD EPYC).", "r²SCAN relaxation of the perfect cell in VASP, with core levels (156 atoms): 701 s on 16 vCPUs (AMD EPYC).", "r²SCAN single point in VASP, and its Bader charges in critic2, 4 runs (156 atoms): 422 to 791 s each on 16 vCPUs (AMD EPYC, Intel Xeon).", "r²SCAN single points without a core hole and with each, in VASP, from a semilocal warm-up, 4 runs (156 atoms): 970 to 3,968 s each on 16 vCPUs (AMD EPYC, Intel Xeon).", "HSE06 single point without a core hole, in VASP, from a semilocal warm-up, 4 runs (156 atoms): 2,128 to 3,532 s each on 16 vCPUs (AMD EPYC).", "HSE06 single point with a core hole, in VASP, from a semilocal warm-up, 6 runs (156 atoms): 1,786 to 3,754 s each on 16 vCPUs (AMD EPYC, Intel Xeon).", "PBEsol single points without a core hole and with each, in VASP, from a semilocal warm-up, 4 runs (156 atoms): 486 to 897 s each on 16 vCPUs (AMD EPYC, Intel Xeon).", "PBEsol single point without a core hole, in VASP, from a semilocal warm-up (156 atoms): 181 s on 16 vCPUs (Intel Xeon)."]}